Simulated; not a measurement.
{"step": "MoO2Cl2* + Al* → MoO2Cl* + AlCl*", "covered_by": "Al*, 6 in the cell, or 5.4 a nm²", "face": "Mo(321)", "about": "Part of a network of reactions for the thermal atomic layer deposition of Mo on itself. The slab was cut from the crystal at rev-vdW-DF2's lattice (a = 3.149 Å), and is 8.2 Å thick, with its lowest 45% of atoms held. It has narrow (110) terraces, between close-packed steps. In rev-vdW-DF2's tests of this slab with Cl, CO and an adatom, a finer k-mesh than the energies' moved an energy of adsorption by up to 0.02 eV (0.9%), a wider cell (where the site was the same) by 0.010 eV (0.5%), and more held layers by 0.007 eV (0.4%), where the percentages are of those energies' mean size.", "method": "Plane-wave PAW DFT in our DFT code. rev-vdW-DF2 made the structures and vibrations, from starts that learned potentials proposed, and r²SCAN+rVV10, optB88-vdW and RPBE are single points on those structures. optB88-vdW is close kin to rev-vdW-DF2, so their agreement shows little. RPBE has no dispersion, so it binds large fragments too weakly, to the slab and to each other. A star marks what is adsorbed. Energies are electronic, with no zero-point energy unless they say so. PET-MAD ran with D3 dispersion. The slab is Mo66, with its lowest 30 atoms held, in a cell of 1.11 nm² by 25 Å, with a dipole correction. Its k-mesh is 2×2 shifted for structures and 3×3 for energies, which are extrapolated from a Gaussian smearing of 0.2 eV. Each energy had a search for lower electronic states. rev-vdW-DF2's also tested for a magnet, and the other methods have spin only where it found one. In a bond or a structure the slab's atoms are marked (s) and the layer's (l), and z is from the slab's highest atom under the layer alone. Atoms count as bonded within 1.22 times the sum of their covalent radii plus 0.1 Å, and hollows of different stacking aren't told apart. Wavenumbers are with the slab held still, so by the reduced mass the stretch of a bond to one of its atoms is too low, by up to about half where that atom is much the lighter. The layer is held still too, so the stretch of a heavy atom's bond to one of its light atoms can be several times too low. The layer serves as the surface. Its atoms stay near their places in the lowest arrangement found in which all touch the slab, and none of the slab's moves by over about 1.8 Å. Each energy is taken against that layer alone. Whatever the equation names is added to the whole layer. Whether such a layer would form, or last at a process's temperature, isn't tested here. Each reactant and product is at its lowest found, in a cell of its own with the whole layer.", "the_layer_alone_in_rev-vdW-DF2": {"copies_by_their_bonds": {"Al to 6 Mo": 6}, "contacts_of_bonding_length_between_copies": {"Al–Al": 6}}, "search": "The learned potential PET-MAD began 18 scans and 40 guesses with the bonds half made, and refined the lowest. DFT tried 2 of its lowest paths, and a lower one may exist. Moves between sites are taken to be faster than the step.", "known_errors": ["Against 15 barriers of small molecules on Ru, Rh, Ir and NiAl, derived from measurements (three are those of functionals that match molecular beams, one of them RPBE), the mean absolute error was 0.41 eV (46% of the mean size) in rev-vdW-DF2, 0.50 (55%) in r²SCAN+rVV10, 0.35 (39%) in optB88-vdW and 0.16 (18%) in RPBE. On average rev-vdW-DF2 put the 7 from the gas 0.56 eV (77%) too low, the 5 splittings on the surface 0.29 eV (31%) too low and the 3 recombinations 0.28 eV (22%) too high. In rev-vdW-DF2, 29 differences between them of over 0.2 eV (0.87 on average) were 58% off, and 86% had the right sign. So rev-vdW-DF2 missed our pass mark (0.2 eV and 25%, with differences under 50% off and 85% right in sign). RPBE met it. Trends between faces are barely tested. No measured case had a halogen, a precursor or a large ligand, or was on Mo or a silicide.", "In all 26 whole reactions that were checked against tabulated enthalpies (of metal halides, carbonyls and RuO₄), all four methods put the way from the gaseous precursor to the film too far uphill, by a mean 1.6 to 1.9 eV a molecule (47% to 57% of the mean size). Their spread doesn't show this error, and how it's shared among the steps is unknown.", "That check is of clean faces. Among spectators only two values were checked, water's binding among O on Ru and CO's barrier to burning among O on Rh (with 0.44 of a layer, against the measured 0.5), and the mean absolute error was 0.18 eV (20% of the mean size) in rev-vdW-DF2, 0.33 (37%) in r²SCAN+rVV10, 0.18 (21%) in optB88-vdW and 0.27 (30%) in RPBE. These are too few for a pass.", "A lower arrangement may exist. A fragment that is no step's reactant has seldom had such a start.", "Of 161 random states and tops on covered faces, a search twice as long from another seed found one lower by over 0.1 eV for 29 (18%), by 1.12 eV at most, and only a higher one for 25. It found one for 1 of the 2 that had none.", "In 14 random cases with no spin in the narrower cells, VASP's r²SCAN+rVV10 gave the saddles' heights over their two ends within 0.008 eV of this program's on average (1.0% of their mean size), and 0.04 eV at worst."], "outcome": "The top is a saddle that was converged on DFT's forces, with a negative curvature along its mode. DFT relaxations from its two sides gave the structures before and after it. Those could stop at 0.05 eV/Å, so either may be a shelf and no true minimum.", "top_above_the_reactants_eV": {"covered": {"rev-vdW-DF2": 0.41, "r²SCAN+rVV10": 0.51, "optB88-vdW": 0.39, "RPBE": 0.37, "range": "0.14 eV, 33% of their mean size (0.12 eV without RPBE)"}, "clean": {"rev-vdW-DF2": 0.64, "r²SCAN+rVV10": 0.63, "optB88-vdW": 0.62, "RPBE": 0.43}}, "rise_of_the_top_from_the_clean_face_eV": {"rev-vdW-DF2": 1.31, "r²SCAN+rVV10": 1.74, "optB88-vdW": 1.15, "RPBE": 1.6, "range": "0.59 eV, 41% of their mean size (0.59 eV without RPBE)", "signs": "agree"}, "rates": {"about": "By transition-state theory, at kT/h over the highest in free energy of the top and the two sides, with no tunnelling, diffusion or count of equivalent paths. Where two fragments meet, a constant is per site, and is to be multiplied by both coverages. The adsorbate's atoms vibrate harmonically on a rigid slab, with imaginary modes and those under 50 cm⁻¹ raised to that, which understates the entropy of what is loosely bound. They leave out the layer's own vibrations and the entropy of its arrangements. The products apart have no energy here, so no rise to them is counted.", "°C": [200, 300, 400], "forward": {"rev-vdW-DF2_zero_point_change_to_the_top_eV": -0.02, "rev-vdW-DF2_prefactor_over_the_top_at_300_°C_per_s": "4.7e+12", "log10_rate_constant_per_s": {"rev-vdW-DF2": [8.4, 9.2, 9.7], "r²SCAN+rVV10": [7.4, 8.3, 9.0], "optB88-vdW": [8.7, 9.4, 9.9], "RPBE": [8.9, 9.6, 10.1], "range": [1.5, 1.3, 1.1], "range_without_RPBE": [1.3, 1.1, 0.9]}}}, "in_rev-vdW-DF2": {"apart": {"MoO2Cl2*": "Mo to 2 Al and 4 Mo; Cl to 2 Mo; Cl to 1 Mo; O to 2 Al and 1 Mo; O to 2 Al", "Al*": "Al to 1 Al and 4 Mo"}, "along_the_path": {"before": {"eV_against_the_top_on_the_structures_mesh": -0.51, "parting_Mo1–Cl2_Å": 2.48, "forming_Cl2–Al6_Å": 3.94, "bonded": "Mo to 2 Al and 4 Mo; Cl to 2 Mo; Cl to 1 Mo; O to 2 Al and 1 Mo; O to 2 Al; Al to 1 Al and 4 Mo"}, "top": {"eV_against_the_top_on_the_structures_mesh": 0.0, "parting_Mo1–Cl2_Å": 3.46, "forming_Cl2–Al6_Å": 2.79, "bonded": "Mo to 2 Al and 4 Mo; Cl to 1 Mo (×2); O to 2 Al and 1 Mo; O to 2 Al; Al to 1 Al and 4 Mo"}, "after": {"eV_against_the_top_on_the_structures_mesh": -0.27, "parting_Mo1–Cl2_Å": 4.2, "forming_Cl2–Al6_Å": 2.23, "bonded": "Mo to 2 Al and 4 Mo; Cl to 1 Mo (×2); O to 2 Al and 1 Mo; O to 2 Al; Al to 1 Al and 4 Mo"}}, "at_the_top": {"bonds_to_the_slab_Å": {"Mo1–Mo(s)": [2.39, 2.75, 2.88, 3.0], "Mo1–Al(l)": [2.82, 3.0], "Cl2–Mo(s)": [2.52], "Cl3–Mo(s)": [2.52], "O4–Al(l)": [1.87, 1.94], "O4–Mo(s)": [2.28], "O5–Al(l)": [1.81, 1.83], "Al6–Mo(s)": [2.63, 2.65, 2.83, 3.18], "Al6–Al(l)": [2.82]}, "own_bonds_Å": {"Mo1–Cl3": 2.41, "Mo1–O4": 2.11, "Mo1–O5": 2.19, "Cl2–Al6": 2.79}, "bader_charge_e": -3.01, "bader_charges_e": {"Mo1": 0.82, "Cl2": -0.66, "Cl3": -0.58, "O4": -1.53, "O5": -1.58, "Al6": 0.53}, "work_function_eV": {"the_layer_alone": 4.58, "with_it": 4.75}, "wavenumbers_cm-1": "129i 83 99 110 122 140 184 189 198 215 249 289 297 306 396 444 477 532", "structure_Å": "Mo1 0.00 0.00 1.42; Cl2 3.19 -0.88 2.42; Cl3 -0.49 2.10 2.49; O4 0.44 -2.07 1.39; O5 -1.81 -0.93 2.23; Al6 4.11 -3.38 1.63; Mo(s) -0.83 0.36 -0.79; Mo(s) 1.18 -1.55 -0.71; Mo(s) 0.25 2.72 0.16; Mo(s) 2.25 0.89 0.10; Al(l) -2.96 -0.26 0.97; Al(l) -1.39 -2.46 1.34; Mo(s) 4.23 -0.99 0.13; Al(l) 1.03 -3.86 0.93; Mo(s) 5.19 -5.29 -0.67; Mo(s) 3.15 -3.42 -0.82; Mo(s) 6.16 -2.88 0.01; Al(l) 2.98 -5.87 0.91"}}, "notes": ["The equation's Al* is a further atom on the whole layer, which is often bound more weakly than the layer's own, and its coverage isn't the layer's. Handing the same piece to the layer's own atoms is another step, the plain splitting."], "doubts": ["Some of these results are doubtful; see the notes after them."], "notes_on_the_results": {"doubts": ["On PET-MAD 38 of 112 starts of MoO2Cl2* broke up, so it may split as it lands. Its state is only the lowest that stayed whole.", "In rev-vdW-DF2 2 of 5 starts of MoO2Cl2* on the clean face didn't stay as they were. The lowest of those became MoO2Cl* + Cl*, 0.04 eV above the given state, which may be short-lived.", "On PET-MAD 71 of 112 starts of MoO2Cl2* on the clean face broke up, so it may split as it lands. Its state is only the lowest that stayed whole."]}, "run_times": ["a search for a fragment's layers with the learned potential PET-MAD (90 atoms): 1,869 s on 16 vCPUs (AMD EPYC).", "anneals by molecular dynamics, and relaxations with a learned potential, and not DFT (72 atoms): 137 s on one shared H100.", "relaxations with a learned potential, and not DFT (72 atoms): 1 s on one shared H100.", "rev-vdW-DF2 relaxation of a slab in our DFT code, 3 runs (72 atoms): 62 to 82 s each on 16 vCPUs (AMD EPYC).", "rev-vdW-DF2 single point on a slab in our DFT code, with a search for lower electronic states, 3 runs (72 to 78 atoms): 49 to 532 s each on 16 vCPUs (AMD EPYC, Intel Xeon).", "a search for a fragment's poses with the learned potential PET-MAD (77 atoms): 955 s on 16 vCPUs (Intel Xeon).", "a search for a step's saddles with the learned potential PET-MAD (78 atoms): 1,518 s on 16 vCPUs (AMD EPYC).", "rev-vdW-DF2 search for a saddle and its ends in our DFT code, with the learned potential PET-MAD choosing the steps (78 atoms): 1,114 s on 16 vCPUs (Intel Xeon).", "r²SCAN+rVV10 single point on a slab in our DFT code, with a search for lower electronic states, 2 runs (72 to 78 atoms): 114 to 548 s each on 16 vCPUs (AMD EPYC, Intel Xeon).", "optB88-vdW single point on a slab in our DFT code, with a search for lower electronic states, 2 runs (72 to 78 atoms): 66 to 73 s each on 16 vCPUs (AMD EPYC).", "RPBE single point on a slab in our DFT code, with a search for lower electronic states, 2 runs (72 to 78 atoms): 53 to 54 s each on 16 vCPUs (AMD EPYC).", "rev-vdW-DF2 force constants of an adsorbate by finite differences in our DFT code (78 atoms): 624 s on 16 vCPUs (AMD EPYC)."]}